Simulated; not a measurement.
{"formula": "Nb3CrMn2", "space_group": "P4/mmm", "property": "electric field gradients and quadrupole couplings", "method": {"name": "r²SCAN", "program": "dft", "known_error": "In our tests on 74 crystals, none a known magnet or with a U, 83 quadrupole couplings lay typically 10% from the measured ones, but small ones can be far off, and in four salts with nearly degenerate d orbitals Fe's Mössbauer splittings were mostly 1.6 to 3 times too large."}, "notes": ["The gradients are for atoms at rest. Vzz is the tensor's principal value of largest size. A coupling is the size of eQVzz/h, for the isotope's tabulated quadrupole moment Q (Stone, IAEA, INDC(NDS)-0833, 2021). A site's number counts its element's sites in the structure's order.", "The gradients are those of the magnetic state, whose order, uneven filling of the orbitals or slight distortion can give a site a gradient or an asymmetry that the structure's symmetry forbids. Where it makes a site's atoms differ, the largest is given. An NQR line leaves out the hyperfine field of that order, which would split it.", "The remaining notes are on the crystal's structure and ground state.", "r²SCAN puts the magnetic metals Cr, Fe and Co too low in energy beside many of their compounds, so one that has been made can seem unstable, most of all where that element is among its competing phases.", "r²SCAN can give a metal moments that are too large, or that the real one lacks, and can choose the wrong order."], "caution": "Some of these results are doubtful; see the notes after them.", "structure": {"cell": {"a": 3.066, "c": 9.221}, "sites": [["Nb", "1a", 0, 0, 0], ["Nb", "2g", 0, 0, 0.3307], ["Cr", "1d", 0.5, 0.5, 0.5], ["Mn", "2h", 0.5, 0.5, 0.1644]], "relaxed_in": "r²SCAN", "starting_structure": "a calculated one from the Alexandria database"}, "values": {"sites": {"Nb1": {"Vzz_1e21_V_per_m2": 0.22, "asymmetry": 0.0, "Vzz_axis": "along c", "isotope": "93Nb", "quadrupole_coupling_size_MHz": 1.72, "highest_NQR_line_MHz": 0.287}, "Nb2": {"Vzz_1e21_V_per_m2": -0.09, "asymmetry": 0.0, "Vzz_axis": "along c", "isotope": "93Nb", "quadrupole_coupling_size_MHz": 0.681, "highest_NQR_line_MHz": 0.114}, "Cr": {"Vzz_1e21_V_per_m2": 1.42, "asymmetry": 0.0, "isotope": "53Cr", "quadrupole_coupling_size_MHz": 5.15, "highest_NQR_line_MHz": 2.58}, "Mn": {"Vzz_1e21_V_per_m2": -0.63, "asymmetry": 0.0, "isotope": "55Mn", "quadrupole_coupling_size_MHz": 5.03, "highest_NQR_line_MHz": 1.51}}}, "ground_state": {"method": "r²SCAN", "program": "dft", "energy_above_hull_meV_per_atom": 93, "magnetic_order": "ferromagnetic"}, "notes_on_the_results": {"notes": ["At Nb1, a coarser mesh of k-points changes the gradient by 8%.", "At Nb2, a coarser mesh of k-points changes the gradient by 9%.", "By Löwdin's projections, Nb1's d orbitals hold 4.36 electrons, and dxy + dx²−y² − (dxz + dyz)/2 − dz² is 0.00, with z along the axis of Vzz; Nb2's d orbitals hold 4.34 electrons, and dxy + dx²−y² − (dxz + dyz)/2 − dz² is +0.01, with z along the axis of Vzz. These counts move charge from anions to cations, so they compare only between sites with like neighbours, and to about 0.03 electron. A positive imbalance makes Vzz more positive, but uneven p orbitals, which aren't counted, often outweigh it.", "At Cr and Mn, a coarser mesh of k-points may change the gradient by up to a quarter, or by 0.04 × 10²¹ V/m² where it is small."]}, "run_times": {"this_property": ["r²SCAN single point with electric field gradients, 2 runs (6 atoms, spin-polarised): 35 s (2,250 k-points) and 45 s (4,332 k-points) on 16 vCPUs (AMD EPYC).", "r²SCAN single point (6 atoms, 1,024 k-points, spin-polarised): 60 s on 4 vCPUs (AMD EPYC).", "Together these used 25 vCPU-minutes."]}}